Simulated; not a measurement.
{"formula": "Os2Si3", "space_group": "Pbcn", "property": "relaxed structure and ground state", "method": {"name": "optB88-vdW", "program": "VASP 6.6.1", "in_general": "The crystal is relaxed with density functional theory in VASP, a plane-wave PAW code, using optB88-vdW, a nonlocal van der Waals functional, with spin. DFT starts from a learned potential's guess (PET-MAD or PET-OMat) where that lies near the starting structure, and from the starting structure too where the guess goes far. A few collinear magnetic orders are tried wherever a moment survives, and the relaxation keeps the starting symmetry unless such an order lowers it. All this is at 0 K, for perfectly ordered crystals, without zero-point energy, spin–orbit coupling or a Hubbard U. VASP gives the energies, forces and stresses, and our own optimiser moves the atoms and the cell, with the stress corrected for the finite cutoff."}, "values": {"volume_Å3_per_atom": 14.4, "density_g_per_cm3": 10.72, "formation_energy_eV_per_atom": -0.343, "band_gap_eV": 0.81, "least_direct_gap_eV": 0.81, "magnetic_order": "none"}, "structure": {"cell": {"a": 11.288, "b": 9.036, "c": 5.647}, "sites": [["Os", "4c", 0, 0.0369, 0.25], ["Os", "4c", 0, 0.5761, 0.25], ["Os", "8d", 0.2446, 0.1867, 0.2392], ["Si", "8d", 0.0741, 0.206, 0.9458], ["Si", "8d", 0.13, 0.3929, 0.3982], ["Si", "8d", 0.1814, 0.064, 0.5922]], "relaxed_in": "optB88-vdW", "starting_structure": "a calculated one from the Materials Project", "before_relaxation": {"space_group": "Pbcn", "cell": {"a": 11.195, "b": 8.966, "c": 5.598}, "sites": [["Os", "4c", 0, 0.0371, 0.25], ["Os", "4c", 0, 0.577, 0.25], ["Os", "8d", 0.2448, 0.1872, 0.2374], ["Si", "8d", 0.0745, 0.2043, 0.9418], ["Si", "8d", 0.1312, 0.3951, 0.397], ["Si", "8d", 0.1809, 0.0633, 0.5894]]}}, "notes_on_the_results": {"notes": ["Relaxed Os₂Si₃: space group Pbcn, 40 atoms in the primitive cell, 14.40 Å³ per atom, 10.72 g/cm³", "Neighbours: Os1 has 8 Si at 2.41 to 2.83 Å and 4 Os (2 at 2.90 and 2 at 3.08 Å). Os2 has 6 Si (2 at 2.37, 2 at 2.41 and 2 at 2.49 Å) and 4 Os (2 at 3.05 and 2 at 3.14 Å). Os3 has 7 Si at 2.39 to 2.55 Å and 4 Os (3 at 3.05 and 1 at 3.08 Å). Si1 has 5 Os at 2.41 to 2.60 Å and 3 Si (1 at 2.66, 1 at 2.77 and 1 at 2.85 Å). Si2 has 4 Os at 2.37 to 2.50 Å and 2 Si at 2.77 and 2.85 Å. Si3 has 5 Os at 2.39 to 2.83 Å and 4 Si (1 at 2.66, 1 at 2.77 and 2 at 2.85 Å).", "Formation energy: −0.343 eV per atom, from hcp Os (space group P6_3/mmc) and Si (space group Fd-3m).", "Magnetism: no moments survive from a start with parallel spins.", "Band gap (optB88-vdW): 0.81 eV, direct, at Γ."]}, "run_times": {"this_calculation": ["The learned potential PET-MAD, first guess at the structure, which DFT may not use (40 atoms): 28 s on 4 vCPUs (AMD EPYC).", "VASP, optB88-vdW single point, 2 runs (40 atoms): 2.6 min (8 k-points, spin-polarised, light settings) and 3.7 min (32 k-points) on 32 vCPUs (AMD EPYC).", "The learned potential PET-OMat, finite-difference Hessian to precondition DFT's relaxation (40 atoms): 10 s on 4 vCPUs (AMD EPYC).", "VASP, optB88-vdW relaxation (40 atoms, 16 k-points, 5 steps): 8.7 min on 32 vCPUs (AMD EPYC).", "VASP, optB88-vdW single point with band energies (40 atoms, 32 k-points, bands at 84 k-points): 11 min on 32 vCPUs (AMD EPYC).", "Together these used 14 vCPU-hours."]}}